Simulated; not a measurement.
{"formula": "Cd(NH3)2Cl2", "space_group": "C2/m", "property": "orbital make-up of the electronic states", "method": {"name": "r²SCAN+rVV10, with Löwdin's projections of the states", "program": "our DFT code", "known_error": "In our tests on 61 crystals, our DFT code and VASP agreed within 0.05 eV on a centre and 1 point on a share nine times in ten, but another choice of orbitals often changes a share by 10 to 60% of itself, and typically moves a centre by 0.1 eV, or by 0.3 for an early metal's d and 0.7 for a metal's p."}, "notes": ["Our DFT code projects the states on free atoms' orbitals, made orthogonal by Löwdin's method, and our own script averages over energy, so counts and shares are approximate.", "A shell's centre is the mean energy of the middle 80% of its filled states, over all its element's atoms, and its marks are the means around their 10% and 90% points. Its count includes its share of the bonds, so a formally empty shell has one too.", "What a shell has below the lowest energy that is counted, as in the 2s bands of N, O and F, is left out, so its count can be short.", "In our tests against measurement (in arXiv:1505.05245 and arXiv:2007.11150), r²SCAN put the d states of Zn and Cd 1.6 to 3.2 eV too high.", "Energies are from the valence-band top, and states are counted down to −12 eV, or −17 for Cd 4d. A shell may have gaps between its marks, so its centre is a mean and needn't be a level. Weight in a distant band can pull a mark far out, and the centre too.", "The shares of the highest filled and the lowest empty state are means over any states that are degenerate with them. Those within 0.3 eV can differ, since a flatter band nearby can outweigh that state.", "The remaining notes are on the crystal's structure and ground state.", "The gap in r²SCAN+rVV10 is typically 20 to 30% too narrow, by our tests."], "caution": "Some of these results are doubtful; see the notes after them.", "structure": {"cell": {"a": 8.19, "b": 8.061, "c": 3.946, "beta": 90.28}, "sites": [["Cd", "2a", 0, 0, 0], ["N", "4i", 0.2751, 0, 0.0131], ["H", "4i", 0.3269, 0, 0.7796], ["H", "8j", 0.1801, 0.3987, 0.8623], ["Cl", "4h", 0, 0.2314, 0.5]], "relaxed_in": "r²SCAN+rVV10", "starting_structure": "a calculated one from the Alexandria database"}, "values": {"filled_shells": {"Cd 4d": {"electrons_per_atom": 10.0, "centre_eV": -6.33, "lower_mark_eV": -6.8, "upper_mark_eV": -5.1}, "N 2p": {"electrons_per_atom": 4.4, "centre_eV": -4.94, "lower_mark_eV": -6.8, "upper_mark_eV": -1.2}, "H 1s": {"electrons_per_atom": 0.4, "centre_eV": -6.16, "lower_mark_eV": -6.8, "upper_mark_eV": -5.0}, "Cl 3p": {"electrons_per_atom": 5.7, "centre_eV": -1.26, "lower_mark_eV": -2.9, "upper_mark_eV": -0.5}}, "shares_within_0.3_eV_of_the_valence_band_top_percent": {"Cl 3p": 49, "N 2p": 37, "Cd 4d": 10, "the rest": 4}, "shares_within_0.3_eV_of_the_conduction_band_bottom_percent": {"H 1s": 21, "Cl 3p": 4, "N 2p": 3, "the rest": 72}, "shares_of_the_highest_filled_state_percent": {"Cl 3p": 44, "N 2p": 42, "Cd 4d": 10, "the rest": 3}, "shares_of_the_lowest_empty_state_percent": {"H 1s": 22, "Cl 3p": 2, "N 2p": 2, "the rest": 73}}, "ground_state": {"method": "r²SCAN+rVV10", "program": "our DFT code", "energy_above_hull_meV_per_atom": 0, "magnetic_order": "none"}, "repeats": [{"of": "the analysis of the shells", "report": ["Our own script projected VASP's r²SCAN+rVV10 states of our DFT code's structure on free atoms' orbitals, made orthogonal by Löwdin's method, so counts and shares are approximate.", "Filled states per atom, of the shells that this analysis covers, with their centre, and in brackets their mean energies around the 10% and the 90% mark: Cd 4d, 10.0 electrons at −6.27 eV (−6.76 to −5.03); N 2p, 4.4 electrons at −4.98 eV (−6.75 to −1.20); H 1s, 0.4 electrons at −6.18 eV (−6.81 to −5.01); Cl 3p, 5.7 electrons at −1.28 eV (−2.92 to −0.49).", "Energies are from the valence-band top, and states are counted down to −12 eV, or −17 for Cd 4d. A shell may have gaps between its marks, and a little weight in a distant band can pull either one far out."]}, {"of": "the analysis of the band edges", "report": ["Our own script projected VASP's r²SCAN+rVV10 states of our DFT code's structure on free atoms' orbitals, made orthogonal by Löwdin's method, so counts and shares are approximate.", "States within 0.3 eV of the valence-band top: 49% Cl 3p, 36% N 2p, 10% Cd 4d and 4% in other orbitals. The highest filled state itself is 44% Cl 3p, 41% N 2p, 11% Cd 4d and 3% in other orbitals.", "States within 0.3 eV of the conduction-band bottom: 22% H 1s, 4% Cl 3p, 3% N 2p and 71% in other orbitals. The lowest empty state itself is 23% H 1s, 2% Cl 3p, 2% N 2p and 73% in other orbitals.", "The analysis covers only Cd 4d, N 2p, H 1s and Cl 3p, so any other shell, such as the s of Cd, counts among the other orbitals, however large its part."]}], "notes_on_the_results": {"notes": ["The rest of the states lies in shells that aren't named, such as most elements' outer s, or in no orbital, as between the atoms. At the conduction-band bottom it is so large that the named shells are a poor description. Most metals' empty p shells aren't projected on, so their neighbours' counts and shares take in part of that weight."]}, "run_times": {"this_property": ["Our DFT code, r²SCAN+rVV10 single point with density of states (11 atoms, 175 k-points, 1,400-point k-mesh for the density of states): 17 s on 16 vCPUs (Intel Xeon)."]}}